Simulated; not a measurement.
{"formula": "Sr2YBiO6", "space_group": "P2_1/c", "property": "band gap under pressure", "method": {"name": "r²SCAN, from cells of slightly less and more volume with the shape and atoms relaxed, at 0 K", "program": "dft", "known_error": "In our tests of r²SCAN on nine mostly stiff crystals without moments, the gap's dE/d ln V was on average 1.0 eV from the measured one and its dE/dP 7 meV per GPa, though a soft crystal's error per GPa can be many times that."}, "notes": ["The slopes leave out spin–orbit coupling, which can change them.", "The remaining notes are on the crystal's structure and ground state.", "The gap in r²SCAN is typically 20 to 30% too narrow, by our tests."], "caution": "The crystal's structure or ground state is in some doubt; see the notes after the results.", "structure": {"cell": {"a": 5.891, "b": 6.006, "c": 10.24, "beta": 124.98}, "sites": [["Sr", "4e", 0.2609, 0.0429, 0.75], ["Y", "2a", 0, 0, 0], ["Bi", "2d", 0.5, 0, 0.5], ["O", "4e", 0.1676, 0.0312, 0.2585], ["O", "4e", 0.2616, 0.7001, 0.047], ["O", "4e", 0.353, 0.2151, 0.0497]], "relaxed_in": "r²SCAN", "starting_structure": "a calculated one from the Alexandria database"}, "values": {"gap_slope_with_pressure_meV_per_GPa": 48.0, "gap_slope_with_log_volume_eV": -6.24, "least_direct_gap_slope_with_log_volume_eV": -6.88, "hydrostatic_bulk_modulus_GPa": 130}, "ground_state": {"method": "r²SCAN", "program": "dft", "energy_above_hull_meV_per_atom": 0, "band_gap_eV": 2.8, "band_gap_with_spin_orbit_eV": 2.83, "magnetic_order": "none"}, "notes_on_the_results": {"notes": ["With 2% less and more volume (steps of 0.02 in ln V), and the shape and atoms relaxed, the pressure changes by +2.72 and −2.49 GPa, which is a bulk modulus of 130 GPa. Each 1% of volume changes a by 0.32%, b by 0.32% and c by 0.34%, and the angles too.", "The r²SCAN gap changes by +125 meV when squeezed and by −124 meV when stretched, so dE/d ln V is −6.24 eV and dE/dP is 48.0 meV per GPa.", "The least direct gap changes by +138 meV when squeezed and by −137 meV when stretched, so its dE/d ln V is −6.88 eV and its dE/dP is 52.9 meV per GPa.", "The remaining notes are on the crystal's structure and ground state.", "Learned potentials relaxed some other structures of this formula and put them higher, and DFT didn't calculate them, so one may still be lower."]}, "run_times": {"this_property": ["r²SCAN relaxation in a fixed cell, 7 runs (20 atoms, 140 k-points): from 16 s (1 step) to 24 s (4 steps) on 16 vCPUs (AMD EPYC), summing to 2.4 min.", "r²SCAN single point with band energies, 3 runs (20 atoms, 36 k-points): from 9 s (bands at 59 k-points) to 14 s (bands at 81 k-points) on 16 vCPUs (AMD EPYC), summing to 36 s.", "Together these used 48 vCPU-minutes."]}}